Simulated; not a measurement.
{"material": "amorphous Sb₂₈Ge₁₉Te₃₂Se₂₁", "family": "infrared chalcogenide glasses", "design": {"base": "Te", "second": "Ge", "second_percent": 19, "third": "Sb", "third_percent": 28, "fourth": "Se", "fourth_percent": 21}, "nominal_atomic_percent": {"Ge": 19.0, "Sb": 28.0, "Se": 21.0, "Te": 32.0}, "method": "One cell of this glass, which learned potentials quenched from the melt and DFT then relaxed. One cell's values scatter about the glass's. The melts were cooled under a load, which was chosen to bring six trial glasses near their measured densities. So fast a quench leaves more disorder than a real glass has, and the composition may really crystallise or unmix. The cells were relaxed in r²SCAN+rVV10 at one k-point, without spin, first by VASP and then more tightly by our DFT code, which moved this cell's atoms by up to 0.06 Å. The density, the neighbours, the spectrum and HSE06's levels are our DFT code's, of the cells as it left them. The moduli, the formation energy and any dielectric constant are VASP's, of the cells as VASP had left them. A cell counts as relaxed if no force is over 0.15 eV/Å. A learned potential proposes how the ions follow a strain or a field, and directions in which it slides are pinned. That can leave one cell's modulus a fifth too high. The moduli are Voigt's averages, an upper bound. Neighbours are counted within 0.4 Å of the sum of their covalent radii but not across four-membered rings, and their means are over the atoms. The mean bond length averages each kind of bond's median. The formation energy is from the elements' crystals and molecules, whose runs had their own cutoff and k-meshes, with no correction. The electrons' responses are plain r²SCAN's. The spectrum is our DFT code's, of independent electrons on a 2×2×2 mesh, with the empty bands raised by HSE06's shift. Tauc's line is fitted where α is 100,000 to 400,000 per cm. The index is at 1550 nm, from that spectrum alone. The index leaves out the defects' absorption, below the Tauc gap or under 0.25 eV in r²SCAN. A nearly gapless cell's index can be a fifth from the others'. In plain r²SCAN this cell's gap is 0.25 eV at Γ, but it has none on the spectrum's mesh, so a gap at Γ overstates its band gap.", "check_against_measurements": {"summary": "Against measurements on chalcogenide films and glasses, this method's mean error, and its root-mean-square error in a change, were: density 3% low and 4% (32 cases, and 1 with no value); Young's modulus 14% low and 20% (32 cases); index 7% high and 11% (18 cases); dielectric constant κ 4% high and 24% (8 cases, and 2 with no value); Tauc gap 22% low and 29% (27 cases). Over amorphous materials of all sorts, they were 1% high and 2% for 50 bond lengths, and 1% high and 13% for 53 coordination numbers. Between like materials the Tauc gap did no better than predicting no change. There were too few cases to judge dielectric constant κ. No formation energy or thermal conductivity was compared. The check didn't have our DFT code's relaxation, spectra and levels, so the errors with those are untested.", "properties": {"density": {"bar": "met", "least_change_taken_as_resolved": "10%"}, "Young's modulus": {"bar": "missed, with an error in a change of 20%, against a bar of 13% and 44% for predicting no change", "least_change_taken_as_resolved": "22%"}, "refractive index": {"bar": "missed, with an error in a change of 11%, against a bar of 3.5% and 22% for predicting no change", "least_change_taken_as_resolved": "13%"}, "mean bond length": {"bar": "missed, with an error in a change of 2.7% among films, against a bar of 2% and 22% for predicting no change", "least_change_taken_as_resolved": "4%"}, "mean coordination number": {"bar": "missed, with an error in a change of 13% (15% among films), against a bar of 10% and 69% for predicting no change", "least_change_taken_as_resolved": "17%"}}, "failed": {"Tauc gap, between like materials": "an error in a change of 29%, against a bar of 9% and 24% for predicting no change"}}, "atoms_in_the_cell": {"Ge": 19, "Sb": 28, "Se": 21, "Te": 32}, "density_g_per_cm3": 5.443, "youngs_modulus_gpa": null, "mean_coordination": 2.84, "mean_bond_length_angstrom": 2.718, "formation_energy_ev_per_atom": -0.036, "refractive_index": null, "tauc_gap_ev": 0.604, "bulk_modulus_gpa": null, "shear_modulus_gpa": null, "hse06_gap_between_levels_at_gamma_ev": 0.346, "failures": ["It gave no response to a field. As VASP had left it, its gap in r²SCAN is under 0.25 eV, which is too narrow for a finite field."], "structure_from_the_learned_potential": {"cubic_cell_side_angstrom": 14.609, "positions_angstrom": {"Ge": [[2.257, 4.182, 1.108], [6.508, 9.29, 13.923], [9.519, 2.923, 14.458], [7.198, 2.204, 0.008], [0.01, 1.175, 9.844], [1.816, 9.15, 2.42], [11.471, 4.433, 5.598], [5.348, 7.823, 0.965], [13.213, 7.468, 10.449], [13.703, 12.029, 14.228], [8.218, 4.625, 10.53], [6.37, 11.901, 11.297], [12.139, 0.69, 13.163], [14.139, 10.841, 10.092], [9.132, 2.805, 11.988], [13.878, 13.675, 7.334], [10.078, 10.468, 6.119], [7.382, 7.529, 12.501], [9.516, 6.514, 7.456]], "Sb": [[3.339, 7.453, 5.412], [10.517, 7.948, 14.322], [10.037, 4.215, 2.136], [1.259, 10.772, 5.899], [9.18, 7.142, 10.537], [5.502, 5.151, 8.001], [1.409, 0.368, 4.542], [4.558, 1.534, 2.784], [9.913, 8.003, 3.411], [13.161, 11.366, 2.961], [5.051, 6.889, 11.307], [0.91, 8.527, 14.538], [6.693, 0.106, 1.578], [12.6, 2.77, 2.205], [3.603, 0.715, 11.777], [1.975, 4.56, 10.653], [10.306, 11.622, 10.059], [7.105, 12.021, 7.75], [10.378, 1.958, 5.694], [5.401, 4.148, 4.203], [7.323, 11.492, 3.466], [2.038, 2.801, 6.097], [6.917, 5.769, 1.859], [10.291, 13.089, 5.447], [2.287, 8.449, 9.484], [7.584, 13.171, 13.343], [0.013, 2.208, 13.532], [1.65, 11.325, 13.714]], "Se": [[9.498, 5.812, 4.876], [8.095, 10.862, 0.035], [13.099, 12.934, 9.509], [13.009, 12.141, 5.742], [10.383, 0.734, 0.217], [5.86, 4.368, 11.013], [10.818, 9.779, 8.284], [7.077, 1.479, 12.295], [5.577, 3.969, 0.509], [8.409, 6.08, 14.184], [11.964, 0.914, 3.962], [12.117, 12.894, 12.673], [11.67, 9.042, 4.957], [0.024, 9.29, 8.306], [12.864, 9.987, 0.6], [6.0, 6.331, 5.662], [7.921, 10.413, 10.269], [1.704, 11.092, 11.05], [0.909, 7.222, 11.493], [11.744, 6.902, 1.734], [12.68, 9.667, 11.529]], "Te": [[13.477, 13.8, 1.521], [4.665, 10.151, 12.313], [13.373, 1.594, 7.329], [4.946, 13.476, 14.318], [10.984, 1.425, 10.844], [5.108, 13.224, 9.441], [8.356, 2.37, 3.631], [8.282, 4.035, 7.955], [13.542, 4.628, 4.094], [0.555, 8.1, 4.471], [1.966, 1.33, 1.614], [6.443, 7.75, 8.94], [3.344, 6.867, 14.243], [4.847, 2.437, 6.482], [14.435, 4.968, 0.352], [2.581, 4.719, 3.944], [3.831, 9.971, 6.823], [11.527, 6.155, 12.359], [2.289, 6.095, 7.774], [3.006, 3.243, 13.05], [1.841, 13.441, 7.241], [2.593, 1.971, 9.253], [7.721, 9.455, 5.451], [9.969, 12.144, 2.731], [4.448, 9.276, 2.909], [7.296, 13.669, 5.342], [1.488, 11.7, 2.966], [9.198, 13.739, 8.557], [12.031, 5.588, 7.828], [1.071, 14.331, 12.337], [3.998, 13.893, 4.352], [13.921, 3.567, 11.0]]}}, "structure_relaxed_by_dft": {"cubic_cell_side_angstrom": 14.755, "positions_angstrom": {"Ge": [[2.434, 4.154, 1.142], [6.524, 9.402, 14.085], [9.646, 2.904, 14.579], [7.276, 2.286, 0.04], [0.124, 1.3, 9.891], [1.86, 9.282, 2.431], [11.627, 4.526, 5.596], [5.28, 7.911, 0.966], [13.277, 7.583, 10.494], [13.776, 12.09, 14.284], [8.319, 4.653, 10.73], [6.392, 12.054, 11.424], [12.287, 0.543, 13.339], [14.257, 10.974, 10.229], [9.219, 2.764, 12.126], [13.943, 13.782, 7.497], [10.141, 10.517, 6.093], [7.514, 7.768, 12.524], [9.592, 6.528, 7.594]], "Sb": [[3.291, 7.583, 5.547], [10.533, 7.896, 14.258], [10.092, 4.246, 2.112], [1.329, 10.931, 5.994], [9.214, 7.176, 10.377], [5.543, 4.991, 8.027], [1.543, 0.414, 4.755], [4.685, 1.585, 3.068], [10.05, 7.975, 3.311], [13.358, 11.622, 2.928], [5.186, 6.918, 11.429], [0.905, 8.654, 14.678], [6.715, 0.192, 1.623], [12.653, 2.795, 2.18], [3.444, 0.556, 11.798], [2.03, 4.748, 10.73], [10.378, 11.592, 10.151], [7.214, 12.056, 7.86], [10.553, 2.012, 5.67], [5.579, 4.523, 4.085], [7.421, 11.819, 3.439], [2.339, 2.92, 6.143], [6.883, 5.963, 1.926], [10.431, 13.195, 5.603], [2.172, 8.501, 9.523], [7.584, 13.322, 13.488], [0.192, 2.239, 13.66], [1.619, 11.415, 13.833]], "Se": [[9.646, 5.813, 4.807], [8.071, 11.014, 0.078], [13.149, 13.039, 9.669], [13.145, 12.289, 5.844], [10.491, 0.72, 0.243], [5.997, 4.417, 11.32], [10.787, 9.76, 8.28], [7.123, 1.454, 12.491], [5.684, 4.061, 0.494], [8.482, 6.215, 14.119], [12.175, 0.962, 3.989], [12.019, 12.85, 12.88], [11.752, 9.177, 4.832], [14.726, 9.512, 8.366], [12.993, 10.153, 0.732], [6.039, 6.425, 5.846], [7.95, 10.506, 10.474], [1.677, 11.203, 11.178], [0.804, 7.296, 11.54], [11.804, 6.889, 1.569], [12.826, 9.749, 11.668]], "Te": [[13.778, 13.975, 1.358], [4.698, 10.309, 12.444], [13.42, 1.566, 7.488], [4.978, 13.681, 14.505], [11.109, 1.416, 11.017], [5.184, 13.3, 9.465], [8.531, 2.342, 3.624], [8.326, 4.047, 8.101], [13.662, 4.687, 4.044], [0.623, 8.219, 4.543], [2.177, 1.305, 1.79], [6.502, 7.724, 9.035], [3.223, 6.886, 14.489], [5.053, 2.424, 6.491], [14.735, 4.865, 0.374], [2.77, 4.965, 3.895], [3.833, 10.066, 7.043], [11.683, 6.216, 12.321], [2.041, 6.102, 7.914], [3.061, 2.995, 13.213], [1.774, 13.546, 7.464], [2.677, 2.11, 9.322], [7.784, 9.613, 5.282], [10.083, 12.484, 2.834], [4.482, 9.249, 3.065], [7.436, 13.81, 5.542], [1.566, 11.837, 3.033], [9.267, 13.783, 8.761], [12.103, 5.581, 7.903], [0.859, 14.438, 12.259], [4.082, 13.989, 4.532], [14.192, 3.638, 11.147]]}}, "structure_as_vasp_had_left_it": {"cubic_cell_side_angstrom": 14.767, "positions_angstrom": {"Ge": [[2.436, 4.158, 1.14], [6.533, 9.402, 14.11], [9.648, 2.94, 14.582], [7.281, 2.286, 0.042], [0.134, 1.293, 9.9], [1.857, 9.305, 2.407], [11.641, 4.53, 5.601], [5.287, 7.895, 0.966], [13.297, 7.582, 10.482], [13.765, 12.086, 14.278], [8.319, 4.659, 10.725], [6.411, 12.054, 11.454], [12.291, 0.537, 13.357], [14.288, 10.969, 10.224], [9.21, 2.77, 12.129], [13.959, 13.772, 7.505], [10.15, 10.525, 6.091], [7.525, 7.778, 12.537], [9.61, 6.556, 7.603]], "Sb": [[3.3, 7.579, 5.508], [10.548, 7.917, 14.271], [10.083, 4.267, 2.128], [1.329, 10.923, 5.967], [9.239, 7.185, 10.399], [5.541, 5.048, 8.037], [1.541, 0.395, 4.817], [4.676, 1.586, 3.068], [10.039, 7.983, 3.306], [13.359, 11.648, 2.927], [5.186, 6.945, 11.431], [0.888, 8.66, 14.665], [6.726, 0.188, 1.637], [12.648, 2.799, 2.17], [3.44, 0.524, 11.824], [2.03, 4.767, 10.736], [10.428, 11.585, 10.169], [7.25, 12.037, 7.893], [10.564, 2.007, 5.677], [5.56, 4.485, 4.109], [7.428, 11.847, 3.434], [2.319, 2.913, 6.203], [6.874, 5.927, 1.932], [10.434, 13.216, 5.629], [2.204, 8.525, 9.493], [7.59, 13.332, 13.526], [0.185, 2.245, 13.671], [1.609, 11.424, 13.836]], "Se": [[9.653, 5.825, 4.821], [8.075, 11.016, 0.112], [13.167, 13.034, 9.682], [13.161, 12.277, 5.851], [10.506, 0.758, 0.261], [5.994, 4.434, 11.316], [10.798, 9.752, 8.276], [7.121, 1.446, 12.505], [5.662, 4.045, 0.484], [8.484, 6.242, 14.155], [12.189, 0.965, 3.985], [11.976, 12.852, 12.905], [11.759, 9.196, 4.807], [14.745, 9.51, 8.352], [13.004, 10.147, 0.737], [6.038, 6.443, 5.827], [7.984, 10.507, 10.519], [1.694, 11.215, 11.171], [0.817, 7.296, 11.524], [11.802, 6.875, 1.567], [12.855, 9.752, 11.672]], "Te": [[13.797, 13.992, 1.328], [4.7, 10.317, 12.474], [13.426, 1.549, 7.494], [4.972, 13.688, 14.531], [11.114, 1.429, 11.031], [5.204, 13.288, 9.487], [8.523, 2.339, 3.639], [8.332, 4.071, 8.094], [13.67, 4.697, 4.041], [0.619, 8.235, 4.531], [2.166, 1.312, 1.797], [6.513, 7.759, 9.033], [3.224, 6.891, 14.483], [5.048, 2.447, 6.519], [14.743, 4.87, 0.368], [2.754, 4.963, 3.898], [3.842, 10.059, 7.035], [11.687, 6.222, 12.325], [2.077, 6.113, 7.892], [3.05, 2.985, 13.207], [1.785, 13.544, 7.481], [2.692, 2.092, 9.324], [7.788, 9.622, 5.273], [10.096, 12.532, 2.844], [4.494, 9.288, 3.029], [7.449, 13.812, 5.577], [1.57, 11.868, 3.026], [9.293, 13.786, 8.792], [12.126, 5.592, 7.906], [0.836, 14.443, 12.269], [4.094, 14.004, 4.555], [14.203, 3.642, 11.144]]}}, "notes_on_the_results": {"why_null": "Values of refractive_index that aren't known to be sound are left out. Values of youngs_modulus_gpa, bulk_modulus_gpa and shear_modulus_gpa that aren't known to be sound are left out."}, "run_times": ["melt and quench on a learned NEP in LAMMPS, and an anneal on PET-MAD-S 1.6, 6 runs (100 atoms): 670 to 1,170 s each on 4 vCPUs (AMD EPYC, Intel Xeon).", "r²SCAN+rVV10 relaxation in our DFT code, 5 runs (100 atoms): 90 to 591 s each on 8 vCPUs (AMD EPYC, Intel Xeon).", "r²SCAN optical spectrum and HSE06 levels in our DFT code, 5 runs (100 atoms): 116 to 322 s each on 16 vCPUs (AMD EPYC, Intel Xeon)."]}